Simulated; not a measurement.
{"formula": "Zn2(HPO3)2·5H2O", "space_group": "P-1", "property": "Seebeck coefficient against doping and temperature", "of": {"carriers": "holes"}, "method": {"name": "Boltzmann equation at a constant relaxation time, on r²SCAN's bands with spin–orbit coupling", "program": "The DFT code and BoltzTraP2 26.3.1", "known_error": "In our only tests with gaps over 1 eV in r²SCAN, on three oxides and TiCoSb, whose gaps reach 2.2 eV, it fell short of all 14 measured coefficients, typically by a third. Our checks add no k-points between the lines that a note describes, so a value can occasionally be off by several times what they show, above all where many bands cross near an edge, as in a supercell."}, "notes": ["Each mass is that of one parabolic band with as many holes and the same conductivity or Seebeck coefficient.", "The values without an axis are for grains of all orientations side by side. In so low a symmetry the axes are the conductivity's principal ones, which are found anew at each doping and temperature.", "While one sign of carrier conducts, the coefficient depends on how the relaxation time changes with energy, and not on its length. The second set of values has scattering in proportion to the density of states, which in doped crystals missed measurements by more, nearly always falling short, and sometimes had the wrong sign.", "Doping only moves the Fermi level in the static crystal's bands, which is crude at 10²¹ per cm³. Phonon drag and polarons are left out, and whether the crystal can be so doped or so heated isn't calculated.", "The remaining notes are on the crystal's structure and ground state.", "The gap in r²SCAN is typically 20 to 30% too narrow, by our tests."], "caution": "Some of these results are doubtful; see the notes after them.", "values": {"net_doping_per_cm3": [1e+18, 1e+19, 1e+20, 1e+21], "seebeck_coefficient_microvolt_per_K": {"300 K": [729, 531, 333, 140], "600 K": [778, 580, 381, 181], "900 K": [801, 603, 404, 203]}, "seebeck_coefficient_with_scattering_by_density_of_states_microvolt_per_K": {"300 K": [697, 499, 304, 135], "600 K": [788, 589, 392, 199], "900 K": [812, 614, 416, 216]}, "seebeck_coefficient_by_axis_microvolt_per_K": {"best conducting": {"300 K": [726, 527, 330, 136], "600 K": [774, 575, 376, 175], "900 K": [790, 592, 393, 190]}, "second": {"300 K": [720, 521, 324, 148], "600 K": [798, 600, 402, 203], "900 K": [828, 630, 431, 232]}, "third": {"300 K": [754, 556, 358, 145], "600 K": [771, 572, 373, 171], "900 K": [801, 603, 404, 206]}}, "conductivity_over_relaxation_time_1e18_per_ohm_m_s": {"300 K": [0.0019, 0.019, 0.18, 1.5], "600 K": [0.0011, 0.011, 0.11, 1.0], "900 K": [0.00088, 0.0088, 0.088, 0.81]}, "conductivity_over_relaxation_time_by_axis_1e18_per_ohm_m_s": {"best conducting": {"300 K": [0.0036, 0.035, 0.35, 2.7], "600 K": [0.0021, 0.021, 0.21, 1.9], "900 K": [0.0016, 0.016, 0.16, 1.4]}, "second": {"300 K": [0.0011, 0.011, 0.11, 0.89], "600 K": [0.00072, 0.0072, 0.072, 0.67], "900 K": [0.00062, 0.0062, 0.062, 0.59]}, "third": {"300 K": [0.00093, 0.0093, 0.091, 0.78], "600 K": [0.00061, 0.0061, 0.06, 0.52], "900 K": [0.00046, 0.0046, 0.045, 0.41]}}, "fermi_level_below_the_valence_band_top_eV": {"300 K": [-0.17, -0.11, -0.05, 0.02], "600 K": [-0.39, -0.27, -0.15, -0.02], "900 K": [-0.62, -0.44, -0.26, -0.07]}, "conductivity_mass_in_electron_masses": {"300 K": [15, 15, 15, 19], "600 K": [25, 25, 25, 28], "900 K": [32, 32, 32, 35]}, "seebeck_mass_in_electron_masses": {"300 K": [6.2, 6.2, 6.2, 5.6], "600 K": [4.5, 4.5, 4.5, 4.1], "900 K": [3.6, 3.6, 3.6, 3.3]}, "highest_power_factor_over_relaxation_time_1e10_W_per_m_K2_s": {"300 K": 3.2, "600 K": 3.3, "900 K": 3.3}, "doping_at_that_power_factor_per_cm3": {"300 K": 5e+20, "600 K": 9e+20, "900 K": 1e+21}, "seebeck_coefficient_at_that_power_factor_microvolt_per_K": {"300 K": 191, "600 K": 194, "900 K": 203}, "gap_of_these_bands_eV": 5.73}, "structure": {"cell": {"a": 7.474, "b": 7.585, "c": 9.42, "alpha": 88.95, "beta": 89.93, "gamma": 85.75}, "sites": [["Zn", "1a", 0, 0, 0], ["Zn", "1h", 0.5, 0.5, 0.5], ["Zn", "2i", -0.0023, 0.4998, 0.2496], ["H", "2i", 0.0393, 0.0843, 0.2595], ["H", "2i", 0.0301, 0.879, 0.2728], ["H", "2i", 0.2316, 0.1124, 0.4813], ["H", "2i", 0.2397, 0.2333, 0.9475], ["H", "2i", 0.2443, 0.7376, 0.6046], ["H", "2i", 0.3399, 0.0556, 0.9004], ["H", "2i", 0.4036, 0.6623, 0.978], ["H", "2i", 0.4052, 0.398, 0.7613], ["H", "2i", 0.3877, 0.0493, 0.1619], ["H", "2i", 0.387, 0.6015, 0.2489], ["H", "2i", 0.425, 0.8116, 0.658], ["H", "2i", 0.468, 0.9044, 0.2663], ["P", "2i", 0.1375, 0.2794, 0.4864], ["P", "2i", 0.2287, 0.6061, 0.9872], ["O", "2i", 0.0053, 0.7187, 0.6333], ["O", "2i", 0.0535, 0.2892, 0.6344], ["O", "2i", 0.0779, 0.9731, 0.2139], ["O", "2i", 0.094, 0.7562, 0.9479], ["O", "2i", 0.2184, 0.4587, 0.8767], ["O", "2i", 0.2137, 0.5341, 0.1395], ["O", "2i", 0.2586, 0.1076, 0.9733], ["O", "2i", 0.2601, 0.424, 0.4538], ["O", "2i", 0.3741, 0.7319, 0.5915], ["O", "2i", 0.4917, 0.0175, 0.2218], ["O", "2i", 0.4921, 0.6436, 0.2971]], "relaxed_in": "r²SCAN", "starting_structure": "a measured one from the Crystallography Open Database"}, "ground_state": {"method": "r²SCAN", "program": "dft", "energy_above_hull_meV_per_atom": 10, "magnetic_order": "none"}, "notes_on_the_results": {"notes": ["The holes are so heavy that they may hop rather than move in bands, which the calculation assumes.", "The bands have a gap of 5.73 eV, against a gap of 5.73 eV without spin–orbit coupling.", "Within 0.3 eV of their top, the valence bands have maxima at the zone-boundary point k = (0, 0.5, 0.5) (one valley), at the zone-boundary point k = (0, 0, 0.5) (one valley, 0.06 eV lower) and at the zone-boundary point k = (0.5, 0, −0.5) (one valley, 0.28 eV lower). Here k is in the reciprocal axes of the conventional cell. Valleys with a barrier of under 15 meV between them count as one. Where two bands cross, the interpolation can make the crossing look like a valley.", "The sums count the calculated bands' states within 1.2 eV of the band edges, with BoltzTraP2's limit on the Fermi function's argument (fd._FD_XMAX) set to 60. For the second set, our script finds the mean squared velocity at each energy in bins of 0.005 meV, on up to eight randomly shifted k-meshes.", "BoltzTraP2 interpolated the bands from 477 k-points that symmetry leaves distinct, and misses further points near the edges by about 1 meV. The crystal's lattice planes lie up to 9.4 Å apart, so each k-point near a band edge was put on a line of 12 across the zone, at right angles to those planes. As a check, the sums were repeated with lines of half as many, and with a Fourier series that is smoother from one line to the next, each time with other random shifts. That changes the given tables of Seebeck coefficients and conductivities by 1% or less, with a coefficient's size taken as at least 86 μV/K and at most 500.", "The highest power factor is sought among the dopings of 10¹⁷ to 10²¹ per cm³ that give the coefficient the carriers' own sign, and leave the Fermi level within 0.5 eV of the gap. At 900 K it is still rising at one of those limits."]}, "run_times": {"this_property": ["r²SCAN+SOC single point with band energies, 2 runs (54 atoms, 3×3×3 k-mesh): 54 s (bands at 37 k-points) and 2.6 min (bands at 146 k-points) on 16 vCPUs (Intel Xeon).", "r²SCAN+SOC single point with band energies, 2 runs (54 atoms, 3×3×3 k-mesh, bands at 170 k-points): 3.0 to 6.7 min each on 16 vCPUs (Intel Xeon).", "BoltzTraP2, band interpolation and Boltzmann transport, 3 runs (54 atoms, 19 bands): from 15 s (240 irreducible k-points) to 27 s (477 irreducible k-points) on 4 vCPUs (Intel Xeon), summing to 62 s.", "BoltzTraP2, band interpolation and search for valleys (54 atoms, 19 bands, 143 irreducible k-points): 1 s on 4 vCPUs (AMD EPYC).", "Together these used 3.6 vCPU-hours."]}}